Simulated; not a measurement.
{"fragment": "Al(Me-amd)", "formula": "AlC4H9N2", "abbreviations": {"Me-amd": "N,N'-dimethylacetamidinate, C4H9N2"}, "face": "Co(0001)", "about": "Part of a network of reactions for the thermal atomic layer deposition of Co on itself. The slab was cut from the crystal at rev-vdW-DF2's lattice (a = 2.478, c = 4.003 Å), and is 6.0 Å thick, with its lowest 50% of atoms held. It's a magnet in rev-vdW-DF2, with up to 1.7 μB on an atom, and the learned potentials that proposed its structures take no spin. In rev-vdW-DF2's tests of this slab with Cl, CO and an adatom, a finer k-mesh than the energies' moved an energy of adsorption by up to 0.02 eV (1.2%), a wider cell (where the site was the same) by 0.01 eV (0.7%), and more held layers by 0.02 eV (0.9%), where the percentages are of those energies' mean size. r²SCAN+rVV10 makes the clean slab a stronger magnet than rev-vdW-DF2 does (1.80 μB an atom against 1.67), and can stand apart on it: counted from CH₄ and H₂, it puts a C atom 0.67 eV higher, against at most 0.13 on the pure metals without spin.", "method": "Plane-wave PAW DFT. rev-vdW-DF2 made the structures and vibrations, from starts that learned potentials proposed, and r²SCAN+rVV10, optB88-vdW and RPBE are single points on those structures. optB88-vdW is close kin to rev-vdW-DF2, so their agreement shows little, and RPBE has no dispersion, so it binds large fragments too weakly. A star marks what is adsorbed. Each fragment is alone in its cell on a clean face, where a film that grows is crowded and rough. Energies are electronic, with no zero-point energy unless they say so. The slab is Co64, with its lowest 32 atoms held, in a cell of 0.85 nm² by 25 Å, with a dipole correction. Its k-mesh is 2×2 shifted for structures and 3×3 shifted for energies, which are extrapolated from a Gaussian smearing of 0.2 eV. Each energy had a search for lower electronic states. rev-vdW-DF2's also tested for a magnet, and the other methods have spin only where it found one. Free molecules and solids were relaxed in rev-vdW-DF2 too, in cells and meshes of their own, and each method has one cutoff for them and the slab. Atoms count as bonded within 1.22 times the sum of their covalent radii plus 0.1 Å, and hollows of different stacking aren't told apart. Wavenumbers are with the slab held still, so by the reduced mass the stretch of a bond to one of its atoms is too low, by up to about half where that atom is much the lighter.", "search": "The learned potential PET-MAD relaxed 112 starts, which were made by docking it at random sites. It then tried 96 changes to the lowest. Another learned potential relaxed 144 more starts. DFT relaxed 5 of the proposed structures.", "known_errors": ["Against 9 binding energies of H, O and small molecules on Ru, Rh and Ir, derived from measurements, the mean absolute error was 0.33 eV (29% of the mean size) in rev-vdW-DF2, 0.49 (43%) in r²SCAN+rVV10, 0.33 (29%) in optB88-vdW and 0.29 (25%) in RPBE. In rev-vdW-DF2, all of them were too strong. RPBE's error is mostly that of NH₃ and two alkanes, which it binds too weakly or not at all. In rev-vdW-DF2, 7 differences between them of over 0.2 eV (0.61 on average) were 25% off, and 100% had the right sign. So rev-vdW-DF2 missed our pass mark (0.2 eV and 25%, with differences under 50% off and 85% right in sign). Trends between faces are barely tested. No measured case had a halogen, a precursor or a large ligand, or was on Mo or a compound.", "In all 26 whole reactions that were checked against tabulated enthalpies (of metal halides, carbonyls and RuO₄), all four methods put the way from the gaseous precursor to the film too far uphill, by a mean 1.6 to 1.9 eV a molecule (47% to 57% of the mean size). Their spread doesn't show this error, and how it's shared among the steps is unknown.", "A random 75 early fragments were searched again, about three times as hard and from another seed. In rev-vdW-DF2 that found a state over 0.1 eV lower (3% of a mean formation energy) in 6 of them, by at most 0.8 eV. The larger ones among them had had about 50 to 65 starts on PET-MAD, where later ones have 112."], "first_starts_that_became_something_else_on_PET-MAD": {"Al(CH3NC(CH2)NCH3)* + H*": 2, "Al(CH3NC(CH3)NCH2)* + H*": 1, "Al(CH3NC(CH2)NCH2)* + 2 H*": 1}, "formation_energy_eV": {"reaction": "Al(solid) + 4 CH4(g) + 2 NH3(g) → Al(Me-amd)* + 6.5 H2(g)", "rev-vdW-DF2": 2.02, "r²SCAN+rVV10": 2.53, "optB88-vdW": 1.76, "RPBE": 3.65, "range": "1.89 eV, 76% of their mean size (0.77 eV without RPBE)", "signs": "agree"}, "in_rev-vdW-DF2": {"bonded": "Al to 3 Co", "bonds_to_the_slab_Å": {"Al1–Co(s)": [2.37, 2.5, 2.51]}, "own_bonds_Å": {"Al1–N6": 1.93, "C2–N6": 1.44, "Al1–C7": 2.35, "N6–C7": 1.34, "C7–C8": 1.49, "Al1–N12": 1.93, "C7–N12": 1.34, "N12–C13": 1.44}, "bader_charge_e": 1.0, "bader_charges_e": {"Al1": 1.85, "C2": 0.37, "N6": -1.36, "C7": 0.98, "C8": 0.01, "N12": -1.37, "C13": 0.37}, "work_function_eV": {"clean": 5.21, "with_it": 3.38}, "d_band_centre_of_the_bonded_atoms_when_clean_eV": -1.39, "moment_of_the_cell_μB": {"clean": 106.89, "with_it": 106.07}, "largest_move_of_a_slab_atom_Å": 0.03, "wavenumbers_cm-1": "40 46 49 52 67 75 99 115 136 156 188 190 259 272 317 509 553 581 584 798 930 1008 1063 1086 1107 1126 1136 1251 1346 1381 1401 1415 1428 1437 1441 1442 1445 1496 1503 2895 2899 2942 2945 2950 2989 2990 3015 3052", "poses_and_their_eV_above_it_on_the_structures_mesh": [["Al to 3 Co", 0.0], ["Al to 3 Co; N to 1 Co (×2); C to 1 Co", 0.62], ["Al to 3 Co; N to 1 Co; C to 1 Co; N to 2 Co", 0.81], ["Al to 3 Co; N to 2 Co; C to 1 Co; N to 1 Co", 0.88]], "structure_Å": "Al1 0.00 0.00 1.98; C2 0.63 -2.46 3.91; H3 -0.23 -3.15 4.05; H4 1.26 -2.88 3.11; H5 1.22 -2.46 4.84; N6 0.22 -1.14 3.52; C7 -0.60 -0.34 4.22; C8 -1.20 -0.67 5.54; H9 -2.20 -1.13 5.38; H10 -0.59 -1.39 6.09; H11 -1.35 0.23 6.15; N12 -0.86 0.77 3.52; C13 -1.79 1.80 3.91; H14 -1.48 2.31 4.84; H15 -2.82 1.41 4.05; H16 -1.83 2.56 3.11; Co(s) -1.38 0.62 -0.01; Co(s) -0.13 -1.53 -0.01; Co(s) 1.14 0.64 0.00"}, "run_times": ["a search for a fragment's poses with the learned potential PET-MAD (80 atoms): 612 s on 16 vCPUs (AMD EPYC).", "relaxations with a learned potential, and not DFT (80 atoms): 31 s on one shared H100.", "rev-vdW-DF2 relaxation of a slab, 6 runs (64 to 80 atoms): 82 to 952 s each on 16 vCPUs (AMD EPYC, Intel Xeon).", "rev-vdW-DF2 single point on a slab, with a search for lower electronic states, 3 runs (64 to 80 atoms): 125 to 431 s each on 16 vCPUs (AMD EPYC, Intel Xeon).", "r²SCAN+rVV10 single point on a slab, with a search for lower electronic states, 2 runs (64 to 80 atoms): 301 to 367 s each on 16 vCPUs (AMD EPYC).", "optB88-vdW single point on a slab, with a search for lower electronic states, 2 runs (64 to 80 atoms): 136 to 605 s each on 16 vCPUs (AMD EPYC, Intel Xeon).", "RPBE single point on a slab, with a search for lower electronic states, 2 runs (64 to 80 atoms): 103 to 461 s each on 16 vCPUs (AMD EPYC, Intel Xeon).", "rev-vdW-DF2 force constants of an adsorbate by finite differences in the DFT code, 3 runs (80 atoms): 797 to 1,520 s each on 16 vCPUs (AMD EPYC, Intel Xeon)."]}